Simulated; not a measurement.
{"series": "Core levels after adsorption of SiMe3(NMe2) on the bare (100) faces of cubic nitrides and carbides", "what_changes": "the compound", "about": "These values are gathered from the members' own records, and the series may have further members that aren't given here. A pair of members is compared in the methods that have both. The methods disagree on it if two put it in opposite orders, each by more than any stated margin, and it's otherwise too close to tell if one is within that margin. Signs are counted likewise. A percentage is null where the mean size is within the margin. Agreement between methods doesn't show that they're right.", "quantities": [{"quantity": "Si 2p3/2 binding energy from the Fermi level, in eV", "methods_and_checks": ["Plane-wave PAW DFT in VASP 6.6.1, as the difference of total energies with and without a core hole, corrected on a surface for the hole's periodic images. Each functional takes the same structure, which r²SCAN+rVV10 in our DFT code relaxed, mostly from a learned potential's proposal. Each element's binding energies are tied to one measured line, so the functionals' agreement on their size shows little, and it's their changes between members that test them. The runs have a frozen core, and on our test molecules r²SCAN's 2p shifts of Al, Si, P and S were on average 6 to 7% larger than all-electron PySCF's, by up to 0.6 eV, and some metals' were off by as large a share or more. A small shift whose initial- and final-state parts nearly cancel can be off by a larger one. A member with unlike atoms of an element gives the sort that its note names. Unless the quantity names an element, that atom can be of another element from one member to the next, as the one that binds comes first. Outside metals each face has its own zero, its vacuum level, so a change of binding energy between faces includes that of their potentials, and spectra wouldn't show it as it stands. Members can differ in their site and coverage, and their own records have the known errors."], "members": [{"member": "bare TiN(100)", "note": "2p3/2 of Si in SiMe3(NMe2), bonded to N and 3 C; its own record has a doubt; its sort is unchecked against measurements. With a hole in every cell the work function is under 2 eV, so the species probably draws too many electrons.", "r²SCAN": 102.58, "RPBE": 102.4, "PBEsol": 102.33}, {"member": "bare cubic TaN(100), distorted", "note": "2p3/2 of Si in SiMe3(NMe2), bonded to N and 3 C; its own record has a doubt; its sort is unchecked against measurements. Here the slab is probably too thin or too distorted, so Ta's lines may be off by 0.8 eV, which can be most of a shift, and others are less sure. With a hole in every cell the work function is under 2 eV, so the species probably draws too many electrons.", "r²SCAN": 102.52, "RPBE": 102.38, "PBEsol": 102.26}], "agreement": {"margin": 0.1, "all methods": {"on_each_member's_sign": {"agree": 2, "disagree": 0}, "on_each_pair's_order": {"agree": 0, "disagree": 0, "too_close_to_tell": 1}}, "RPBE against r²SCAN": {"on_each_member's_sign": {"agree": 2, "disagree": 0}, "on_each_pair's_order": {"agree": 0, "disagree": 0, "too_close_to_tell": 1}, "mean_difference": -0.16, "mean_absolute_difference_as_percent_of_the_mean_size": 0.2, "mean_absolute_difference_in_changes_between_members_as_percent_of_their_mean_size": null}, "PBEsol against r²SCAN": {"on_each_member's_sign": {"agree": 2, "disagree": 0}, "on_each_pair's_order": {"agree": 0, "disagree": 0, "too_close_to_tell": 1}, "mean_difference": -0.255, "mean_absolute_difference_as_percent_of_the_mean_size": 0.2, "mean_absolute_difference_in_changes_between_members_as_percent_of_their_mean_size": null}}}, {"quantity": "shift from free SiMe3(NMe2)'s Si bonded to N and 3 C, in eV", "methods_and_checks": ["Plane-wave PAW DFT in VASP 6.6.1, as the difference of total energies with and without a core hole, corrected on a surface for the hole's periodic images. Each functional takes the same structure, which r²SCAN+rVV10 in our DFT code relaxed, mostly from a learned potential's proposal. Each element's binding energies are tied to one measured line, so the functionals' agreement on their size shows little, and it's their changes between members that test them. The runs have a frozen core, and on our test molecules r²SCAN's 2p shifts of Al, Si, P and S were on average 6 to 7% larger than all-electron PySCF's, by up to 0.6 eV, and some metals' were off by as large a share or more. A small shift whose initial- and final-state parts nearly cancel can be off by a larger one. A member with unlike atoms of an element gives the sort that its note names. Unless the quantity names an element, that atom can be of another element from one member to the next, as the one that binds comes first. Outside metals each face has its own zero, its vacuum level, so a change of binding energy between faces includes that of their potentials, and spectra wouldn't show it as it stands. Members can differ in their site and coverage, and their own records have the known errors."], "members": [{"member": "bare TiN(100)", "note": "2p3/2 of Si in SiMe3(NMe2), bonded to N and 3 C; counted from free SiMe3(NMe2)'s Si bonded to N and 3 C; its own record has a doubt; its sort is unchecked against measurements. With a hole in every cell the work function is under 2 eV, so the species probably draws too many electrons.", "r²SCAN": -0.57, "RPBE": -0.75, "PBEsol": -0.63}, {"member": "bare cubic TaN(100), distorted", "note": "2p3/2 of Si in SiMe3(NMe2), bonded to N and 3 C; counted from free SiMe3(NMe2)'s Si bonded to N and 3 C; its own record has a doubt; its sort is unchecked against measurements. Here the slab is probably too thin or too distorted, so Ta's lines may be off by 0.8 eV, which can be most of a shift, and others are less sure. With a hole in every cell the work function is under 2 eV, so the species probably draws too many electrons.", "r²SCAN": -0.06, "RPBE": -0.23, "PBEsol": -0.11}], "agreement": {"margin": 0.1, "all methods": {"on_each_member's_sign": {"agree": 1, "disagree": 0, "too_close_to_tell": 1}, "on_each_pair's_order": {"agree": 1, "disagree": 0}}, "RPBE against r²SCAN": {"on_each_member's_sign": {"agree": 1, "disagree": 0, "too_close_to_tell": 1}, "on_each_pair's_order": {"agree": 1, "disagree": 0}, "mean_difference": -0.175, "mean_absolute_difference_as_percent_of_the_mean_size": 55.6, "mean_absolute_difference_in_changes_between_members_as_percent_of_their_mean_size": 2.0}, "PBEsol against r²SCAN": {"on_each_member's_sign": {"agree": 1, "disagree": 0, "too_close_to_tell": 1}, "on_each_pair's_order": {"agree": 1, "disagree": 0}, "mean_difference": -0.055, "mean_absolute_difference_as_percent_of_the_mean_size": 17.5, "mean_absolute_difference_in_changes_between_members_as_percent_of_their_mean_size": 2.0}}}, {"quantity": "N 1s binding energy from the Fermi level, in eV", "methods_and_checks": ["Plane-wave PAW DFT in VASP 6.6.1, as the difference of total energies with and without a core hole, corrected on a surface for the hole's periodic images. Each functional takes the same structure, which r²SCAN+rVV10 in our DFT code relaxed, mostly from a learned potential's proposal. Each element's binding energies are tied to one measured line, so the functionals' agreement on their size shows little, and it's their changes between members that test them. The runs have a frozen core, and on our test molecules r²SCAN's 2p shifts of Al, Si, P and S were on average 6 to 7% larger than all-electron PySCF's, by up to 0.6 eV, and some metals' were off by as large a share or more. A small shift whose initial- and final-state parts nearly cancel can be off by a larger one. A member with unlike atoms of an element gives the sort that its note names. Unless the quantity names an element, that atom can be of another element from one member to the next, as the one that binds comes first. Outside metals each face has its own zero, its vacuum level, so a change of binding energy between faces includes that of their potentials, and spectra wouldn't show it as it stands. Members can differ in their site and coverage, and their own records have the known errors."], "members": [{"member": "bare TiN(100)", "note": "1s of N in SiMe3(NMe2), bonded to 2 C and Si, and to Ti of the surface; its own record has a doubt; its sort is unchecked against measurements. With a hole in every cell the work function is under 2 eV, so the species probably draws too many electrons.", "r²SCAN": 400.62, "RPBE": 400.49, "PBEsol": 400.54}, {"member": "bare cubic TaN(100), distorted", "note": "1s of N in SiMe3(NMe2), bonded to 2 C and Si, and to Ta of the surface; its own record has a doubt; its sort is unchecked against measurements. Here the slab is probably too thin or too distorted, so Ta's lines may be off by 0.8 eV, which can be most of a shift, and others are less sure. With a hole in every cell the work function is under 2 eV, so the species probably draws too many electrons.", "r²SCAN": 400.77, "RPBE": 400.69, "PBEsol": 400.71}], "agreement": {"margin": 0.1, "all methods": {"on_each_member's_sign": {"agree": 2, "disagree": 0}, "on_each_pair's_order": {"agree": 1, "disagree": 0}}, "RPBE against r²SCAN": {"on_each_member's_sign": {"agree": 2, "disagree": 0}, "on_each_pair's_order": {"agree": 1, "disagree": 0}, "mean_difference": -0.105, "mean_absolute_difference_as_percent_of_the_mean_size": 0.0, "mean_absolute_difference_in_changes_between_members_as_percent_of_their_mean_size": 33.3}, "PBEsol against r²SCAN": {"on_each_member's_sign": {"agree": 2, "disagree": 0}, "on_each_pair's_order": {"agree": 1, "disagree": 0}, "mean_difference": -0.07, "mean_absolute_difference_as_percent_of_the_mean_size": 0.0, "mean_absolute_difference_in_changes_between_members_as_percent_of_their_mean_size": 13.3}}}, {"quantity": "shift from free SiMe3(NMe2)'s N bonded to 2 C and Si, in eV", "methods_and_checks": ["Plane-wave PAW DFT in VASP 6.6.1, as the difference of total energies with and without a core hole, corrected on a surface for the hole's periodic images. Each functional takes the same structure, which r²SCAN+rVV10 in our DFT code relaxed, mostly from a learned potential's proposal. Each element's binding energies are tied to one measured line, so the functionals' agreement on their size shows little, and it's their changes between members that test them. The runs have a frozen core, and on our test molecules r²SCAN's 2p shifts of Al, Si, P and S were on average 6 to 7% larger than all-electron PySCF's, by up to 0.6 eV, and some metals' were off by as large a share or more. A small shift whose initial- and final-state parts nearly cancel can be off by a larger one. A member with unlike atoms of an element gives the sort that its note names. Unless the quantity names an element, that atom can be of another element from one member to the next, as the one that binds comes first. Outside metals each face has its own zero, its vacuum level, so a change of binding energy between faces includes that of their potentials, and spectra wouldn't show it as it stands. Members can differ in their site and coverage, and their own records have the known errors."], "members": [{"member": "bare TiN(100)", "note": "1s of N in SiMe3(NMe2), bonded to 2 C and Si, and to Ti of the surface; counted from free SiMe3(NMe2)'s N bonded to 2 C and Si; its own record has a doubt; its sort is unchecked against measurements. With a hole in every cell the work function is under 2 eV, so the species probably draws too many electrons.", "r²SCAN": -0.41, "RPBE": -0.58, "PBEsol": -0.44}, {"member": "bare cubic TaN(100), distorted", "note": "1s of N in SiMe3(NMe2), bonded to 2 C and Si, and to Ta of the surface; counted from free SiMe3(NMe2)'s N bonded to 2 C and Si; its own record has a doubt; its sort is unchecked against measurements. Here the slab is probably too thin or too distorted, so Ta's lines may be off by 0.8 eV, which can be most of a shift, and others are less sure. With a hole in every cell the work function is under 2 eV, so the species probably draws too many electrons.", "r²SCAN": 0.32, "RPBE": 0.18, "PBEsol": 0.31}], "agreement": {"margin": 0.1, "all methods": {"on_each_member's_sign": {"agree": 2, "disagree": 0}, "on_each_pair's_order": {"agree": 1, "disagree": 0}}, "RPBE against r²SCAN": {"on_each_member's_sign": {"agree": 2, "disagree": 0}, "on_each_pair's_order": {"agree": 1, "disagree": 0}, "mean_difference": -0.155, "mean_absolute_difference_as_percent_of_the_mean_size": 42.5, "mean_absolute_difference_in_changes_between_members_as_percent_of_their_mean_size": 4.1}, "PBEsol against r²SCAN": {"on_each_member's_sign": {"agree": 2, "disagree": 0}, "on_each_pair's_order": {"agree": 1, "disagree": 0}, "mean_difference": -0.02, "mean_absolute_difference_as_percent_of_the_mean_size": 5.5, "mean_absolute_difference_in_changes_between_members_as_percent_of_their_mean_size": 2.7}}}, {"quantity": "C 1s binding energy from the Fermi level, in eV", "methods_and_checks": ["Plane-wave PAW DFT in VASP 6.6.1, as the difference of total energies with and without a core hole, corrected on a surface for the hole's periodic images. Each functional takes the same structure, which r²SCAN+rVV10 in our DFT code relaxed, mostly from a learned potential's proposal. Each element's binding energies are tied to one measured line, so the functionals' agreement on their size shows little, and it's their changes between members that test them. The runs have a frozen core, and on our test molecules r²SCAN's 2p shifts of Al, Si, P and S were on average 6 to 7% larger than all-electron PySCF's, by up to 0.6 eV, and some metals' were off by as large a share or more. A small shift whose initial- and final-state parts nearly cancel can be off by a larger one. A member with unlike atoms of an element gives the sort that its note names. Unless the quantity names an element, that atom can be of another element from one member to the next, as the one that binds comes first. Outside metals each face has its own zero, its vacuum level, so a change of binding energy between faces includes that of their potentials, and spectra wouldn't show it as it stands. Members can differ in their site and coverage, and their own records have the known errors."], "members": [{"member": "bare TiN(100)", "note": "1s of C in SiMe3(NMe2), bonded to 3 H and N; its own record has a doubt; its sort is unchecked against measurements. With a hole in every cell the work function is under 2 eV, so the species probably draws too many electrons.", "r²SCAN": 287.1, "RPBE": 286.94, "PBEsol": 286.87}, {"member": "bare cubic TaN(100), distorted", "note": "1s of C in SiMe3(NMe2), bonded to 3 H and Si; its own record has a doubt; its sort is unchecked against measurements. Here the slab is probably too thin or too distorted, so Ta's lines may be off by 0.8 eV, which can be most of a shift, and others are less sure. With a hole in every cell the work function is under 2 eV, so the species probably draws too many electrons.", "r²SCAN": 285.51, "RPBE": 285.41, "PBEsol": 285.31}]}, {"quantity": "shift from free SiMe3(NMe2)'s C bonded to 3 H and N, in eV", "methods_and_checks": ["Plane-wave PAW DFT in VASP 6.6.1, as the difference of total energies with and without a core hole, corrected on a surface for the hole's periodic images. Each functional takes the same structure, which r²SCAN+rVV10 in our DFT code relaxed, mostly from a learned potential's proposal. Each element's binding energies are tied to one measured line, so the functionals' agreement on their size shows little, and it's their changes between members that test them. The runs have a frozen core, and on our test molecules r²SCAN's 2p shifts of Al, Si, P and S were on average 6 to 7% larger than all-electron PySCF's, by up to 0.6 eV, and some metals' were off by as large a share or more. A small shift whose initial- and final-state parts nearly cancel can be off by a larger one. A member with unlike atoms of an element gives the sort that its note names. Unless the quantity names an element, that atom can be of another element from one member to the next, as the one that binds comes first. Outside metals each face has its own zero, its vacuum level, so a change of binding energy between faces includes that of their potentials, and spectra wouldn't show it as it stands. Members can differ in their site and coverage, and their own records have the known errors."], "members": [{"member": "bare TiN(100)", "note": "1s of C in SiMe3(NMe2), bonded to 3 H and N; counted from free SiMe3(NMe2)'s C bonded to 3 H and N; its own record has a doubt; its sort is unchecked against measurements. With a hole in every cell the work function is under 2 eV, so the species probably draws too many electrons.", "r²SCAN": -1.36, "RPBE": -1.52, "PBEsol": -1.37}, {"member": "bare cubic TaN(100), distorted", "note": "1s of C in SiMe3(NMe2), bonded to 3 H and N; counted from free SiMe3(NMe2)'s C bonded to 3 H and N; its own record has a doubt; its sort is unchecked against measurements. Here the slab is probably too thin or too distorted, so Ta's lines may be off by 0.8 eV, which can be most of a shift, and others are less sure. With a hole in every cell the work function is under 2 eV, so the species probably draws too many electrons.", "r²SCAN": -0.89, "RPBE": -1.05, "PBEsol": -0.93}], "agreement": {"margin": 0.1, "all methods": {"on_each_member's_sign": {"agree": 2, "disagree": 0}, "on_each_pair's_order": {"agree": 1, "disagree": 0}}, "RPBE against r²SCAN": {"on_each_member's_sign": {"agree": 2, "disagree": 0}, "on_each_pair's_order": {"agree": 1, "disagree": 0}, "mean_difference": -0.16, "mean_absolute_difference_as_percent_of_the_mean_size": 14.2, "mean_absolute_difference_in_changes_between_members_as_percent_of_their_mean_size": 0.0}, "PBEsol against r²SCAN": {"on_each_member's_sign": {"agree": 2, "disagree": 0}, "on_each_pair's_order": {"agree": 1, "disagree": 0}, "mean_difference": -0.025, "mean_absolute_difference_as_percent_of_the_mean_size": 2.2, "mean_absolute_difference_in_changes_between_members_as_percent_of_their_mean_size": 6.4}}}, {"quantity": "shift from free SiMe3(NMe2)'s C bonded to 3 H and Si, in eV", "methods_and_checks": ["Plane-wave PAW DFT in VASP 6.6.1, as the difference of total energies with and without a core hole, corrected on a surface for the hole's periodic images. Each functional takes the same structure, which r²SCAN+rVV10 in our DFT code relaxed, mostly from a learned potential's proposal. Each element's binding energies are tied to one measured line, so the functionals' agreement on their size shows little, and it's their changes between members that test them. The runs have a frozen core, and on our test molecules r²SCAN's 2p shifts of Al, Si, P and S were on average 6 to 7% larger than all-electron PySCF's, by up to 0.6 eV, and some metals' were off by as large a share or more. A small shift whose initial- and final-state parts nearly cancel can be off by a larger one. A member with unlike atoms of an element gives the sort that its note names. Unless the quantity names an element, that atom can be of another element from one member to the next, as the one that binds comes first. Outside metals each face has its own zero, its vacuum level, so a change of binding energy between faces includes that of their potentials, and spectra wouldn't show it as it stands. Members can differ in their site and coverage, and their own records have the known errors."], "members": [{"member": "bare TiN(100)", "note": "1s of C in SiMe3(NMe2), bonded to 3 H and Si; counted from free SiMe3(NMe2)'s C bonded to 3 H and Si; its own record has a doubt; its sort is unchecked against measurements. With a hole in every cell the work function is under 2 eV, so the species probably draws too many electrons.", "r²SCAN": -1.23, "RPBE": -1.42, "PBEsol": -1.27}, {"member": "bare cubic TaN(100), distorted", "note": "1s of C in SiMe3(NMe2), bonded to 3 H and Si; counted from free SiMe3(NMe2)'s C bonded to 3 H and Si; its own record has a doubt; its sort is unchecked against measurements. Here the slab is probably too thin or too distorted, so Ta's lines may be off by 0.8 eV, which can be most of a shift, and others are less sure. With a hole in every cell the work function is under 2 eV, so the species probably draws too many electrons.", "r²SCAN": -0.89, "RPBE": -1.07, "PBEsol": -0.94}], "agreement": {"margin": 0.1, "all methods": {"on_each_member's_sign": {"agree": 2, "disagree": 0}, "on_each_pair's_order": {"agree": 1, "disagree": 0}}, "RPBE against r²SCAN": {"on_each_member's_sign": {"agree": 2, "disagree": 0}, "on_each_pair's_order": {"agree": 1, "disagree": 0}, "mean_difference": -0.185, "mean_absolute_difference_as_percent_of_the_mean_size": 17.5, "mean_absolute_difference_in_changes_between_members_as_percent_of_their_mean_size": 2.9}, "PBEsol against r²SCAN": {"on_each_member's_sign": {"agree": 2, "disagree": 0}, "on_each_pair's_order": {"agree": 1, "disagree": 0}, "mean_difference": -0.045, "mean_absolute_difference_as_percent_of_the_mean_size": 4.2, "mean_absolute_difference_in_changes_between_members_as_percent_of_their_mean_size": 2.9}}}, {"quantity": "shift from the substrate's own line, of a surface atom that the species has changed, in eV", "methods_and_checks": ["Plane-wave PAW DFT in VASP 6.6.1, as the difference of total energies with and without a core hole, corrected on a surface for the hole's periodic images. Each functional takes the same structure, which r²SCAN+rVV10 in our DFT code relaxed, mostly from a learned potential's proposal. Each element's binding energies are tied to one measured line, so the functionals' agreement on their size shows little, and it's their changes between members that test them. The runs have a frozen core, and on our test molecules r²SCAN's 2p shifts of Al, Si, P and S were on average 6 to 7% larger than all-electron PySCF's, by up to 0.6 eV, and some metals' were off by as large a share or more. A small shift whose initial- and final-state parts nearly cancel can be off by a larger one. A member with unlike atoms of an element gives the sort that its note names. Unless the quantity names an element, that atom can be of another element from one member to the next, as the one that binds comes first. Outside metals each face has its own zero, its vacuum level, so a change of binding energy between faces includes that of their potentials, and spectra wouldn't show it as it stands. Members can differ in their site and coverage, and their own records have the known errors."], "members": [{"member": "bare TiN(100)", "note": "2p3/2 of surface Ti bonded to 5 N, and to N of the species; its sort is unchecked against measurements", "r²SCAN": 0.17, "RPBE": 0.13, "PBEsol": 0.14}, {"member": "bare cubic TaN(100), distorted", "note": "4f7/2 of surface Ta bonded to 5 N, and to N of the species; its own record has a doubt; its sort is unchecked against measurements. Here the slab is probably too thin or too distorted, so Ta's lines may be off by 0.8 eV, which can be most of a shift, and others are less sure.", "r²SCAN": 0.01, "RPBE": -0.03, "PBEsol": -0.03}], "agreement": {"margin": 0.1, "all methods": {"on_each_member's_sign": {"agree": 1, "disagree": 0, "too_close_to_tell": 1}, "on_each_pair's_order": {"agree": 1, "disagree": 0}}, "RPBE against r²SCAN": {"on_each_member's_sign": {"agree": 1, "disagree": 0, "too_close_to_tell": 1}, "on_each_pair's_order": {"agree": 1, "disagree": 0}, "mean_difference": -0.04, "mean_absolute_difference_as_percent_of_the_mean_size": null, "mean_absolute_difference_in_changes_between_members_as_percent_of_their_mean_size": 0.0}, "PBEsol against r²SCAN": {"on_each_member's_sign": {"agree": 1, "disagree": 0, "too_close_to_tell": 1}, "on_each_pair's_order": {"agree": 1, "disagree": 0}, "mean_difference": -0.035, "mean_absolute_difference_as_percent_of_the_mean_size": null, "mean_absolute_difference_in_changes_between_members_as_percent_of_their_mean_size": 6.3}}}]}